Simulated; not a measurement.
{"formula": "Tl3NbSe4", "space_group": "I-43m", "property": "refractive index and optical absorption", "method": {"name": "r²SCAN with spin–orbit coupling, by independent particles, with the shift that would give HSE06's gap without the coupling, and without excitons, local fields or phonons", "program": "dft", "known_error": "In our tests it missed 15 measured gaps of compounds of Tl, Pb or Bi by 0.4 eV on average, mostly too low, and eight refractive indices were 4% too high."}, "notes": ["Each transition is smeared by 0.1 eV, which limits how well an onset is placed.", "The remaining notes are on the crystal's structure and ground state.", "The gap in r²SCAN+rVV10 is typically 20 to 30% too narrow, by our tests.", "With spin–orbit coupling a gap in r²SCAN+rVV10 is usually too narrow, so it needn't be nearer the real one than the gap without."], "caution": "Some of these results are doubtful; see the notes after them.", "structure": {"cell": {"a": 7.858}, "sites": [["Tl", "6b", 0, 0.5, 0.5], ["Nb", "2a", 0, 0, 0], ["Se", "8c", 0.1768, 0.1768, 0.1768]], "relaxed_in": "r²SCAN+rVV10", "starting_structure": "a calculated one from the Materials Project"}, "values": {"refractive_index_at_long_wavelengths": 2.87, "electronic_permittivity": 8.23, "refractive_index_at_589_nm": 3.29, "abbe_number": null, "onset_of_direct_absorption_at_1_per_μm_eV": 2.52, "onset_above_band_gap_eV": 0.16, "onset_of_direct_absorption_at_10_per_μm_eV": 2.75, "direct_absorption_at_589_nm_per_μm": 0, "efficiency_of_an_ideal_solar_cell_0.5_μm_thick_by_direct_absorption_percent": 11.2}, "ground_state": {"method": "r²SCAN+rVV10", "program": "dft", "energy_above_hull_meV_per_atom": 0, "magnetic_order": "none"}, "notes_on_the_results": {"notes": ["Every transition is moved up by 0.42 eV, which without the coupling would make the least direct gap 2.61 eV, as in HSE06. The coupling narrows r²SCAN's least direct gap by 0.11 eV, to 2.08 eV, which the shift makes 2.50 eV. It narrows r²SCAN's band gap by 0.26 eV, and the same change turns the 2.61 eV in HSE06 into 2.36 eV.", "Up to 10 eV, the mean ε₂, smoothed, has peaks of 15 at 3.5 eV and 11 at 5.6 eV.", "The index rises by 0.6034 from 656 to 486 nm, for an Abbe number of 3.8, which doesn't count, since the crystal absorbs at or near those wavelengths.", "Sunlight (AM1.5G) offers 8.1 mA/cm² above the band gap of 2.36 eV, of which a film 500 nm thick on a mirror, with no reflection at its front, absorbs 5.9 by direct transitions. With only the radiative loss of a perfect absorber with that gap, a film's efficiency would be 11.2%.", "Without the coupling, by the same functional and shift, absorption would reach 1 per μm at 2.61 eV, which is at its band gap of 2.61 eV; the index at 589 nm would be 3.18; a film's efficiency would be 10.2%.", "HSE06's own gap with the coupling is 2.25 eV, where this spectrum takes 2.36."]}, "run_times": {"this_property": ["r²SCAN single point, 2 runs (8 atoms): 7 s (32 k-points) and 10 s (6×6×6 k-mesh) on 4 vCPUs (AMD EPYC).", "r²SCAN single point with band energies, 2 runs (8 atoms, 32 k-points): 6 s (bands at 5 k-points) and 12 s (bands at 19 k-points) on 4 vCPUs (AMD EPYC).", "HSE06 single point (8 atoms, 32 k-points): 13 s on 16 vCPUs (Intel Xeon).", "r²SCAN+SOC single point with band energies (8 atoms, 32 k-points, with a search for the band edges over many further k-points): 16 s on 16 vCPUs (AMD EPYC).", "r²SCAN+SOC single point with independent-particle optics (8 atoms, 4×4×4 k-mesh, 24×24×24 k-mesh for the optics, 96 empty bands): 29 min on 16 vCPUs (AMD EPYC).", "r²SCAN single point with independent-particle optics (8 atoms, 4×4×4 k-mesh, 24×24×24 k-mesh for the optics, 48 empty bands): 2.8 min on 16 vCPUs (AMD EPYC).", "r²SCAN single point with independent-particle optics (8 atoms, 4×4×4 k-mesh, 48 empty bands): 34 s on 4 vCPUs (AMD EPYC).", "Together these used 8.7 vCPU-hours."]}}